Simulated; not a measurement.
{"material": "amorphous Y₀.₈Al₀.₂O₁.₅ on Si", "family": "amorphous insulators on silicon, germanium and other cubic channels", "design": {"channel": "Si", "host": "Y", "guest": "Al", "share": 0.2, "nitrogen": 0}, "what": "one cell of amorphous Y₀.₈Al₀.₂O₁.₅", "formula": "Al8Y32O60", "method": "Quenched from the melt with the learned potential PET-MAD, which also gave the vibrations, and relaxed with its cell in r²SCAN (our DFT code). The gap with vibrations is from one snapshot, so its difference from the gap at rest is noisy. A gap is at Γ. It passes over one filled level for every 20 anions, and up to as many empty ones that are spread over fewer than ten atoms. The optical permittivity is from r²SCAN in VASP.", "check_against_measurements": {"summary": "This method failed its check, against internal photoemission from one group on 12 channels and photoemission from seven groups on silicon. Between channels, a change in the insulator's conduction edge over the channel's valence edge was 0.68 eV off (root mean square), where 0.5 was allowed and predicting no change gives 0.70. A change of insulator was 0.69 eV off for electrons, against 0.64, and 0.87 for holes, against 0.92. Without silica, both were about twice as far off as predicting no change. Against internal photoemission, the conduction edges of insulators other than silica lay 0.5 eV too low on silicon, on average, and 0.5 eV too high on germanium. Barriers for holes were 0.7 eV too high on average, and Al₂O₃'s and HfO₂'s on silicon 0.9 to 2.3 eV too high. Nine of the alloy channels weren't compared, SiGe among them. The channel's gap, which the barrier for electrons subtracts, is unchecked, as are the density, the permittivity and the bonds.", "properties": {}}, "caveats": ["By our own rule, a cell is partly crystallised if its cations' strongest Bragg peak is over half a perfect crystal's. Glassy ones have 0.15 to 0.4 of it, and some lie between.", "The hybrid's gaps of these glasses can miss those of real films by about 2 eV either way. Silica's is 9.9 eV against a measured 8.9 (Afanas'ev and Stesmans, 2000)."], "quench_ps": 13.8, "partly_crystallised": false, "density_g_cm3": 4.573, "optical_permittivity_zz": 3.563, "gap_ev": {"r2scan": 4.048, "hse06": 5.049, "dielectric_dependent_pbe0": 6.063, "dielectric_dependent_pbe0_with_vibrations": 5.699}, "cations": {"Al": {"anions_around": 4.25, "median_bond_angstrom": 1.783}, "Y": {"anions_around": 6.062, "median_bond_angstrom": 2.286}}, "largest_force_left_ev_angstrom": 0.023, "structure_from_learned_potential": {"lattice_angstrom": [[11.393, 0.0, 0.0], [0.0, 11.393, 0.0], [0.0, 0.0, 11.393]], "sites_fractional": [["O", 0.9668, 0.8597, 0.4883], ["Y", 0.7212, 0.5882, 0.2898], ["Y", 0.233, 0.9702, 0.6943], ["Y", 0.8875, 0.0249, 0.4114], ["O", 0.3274, 0.0919, 0.8276], ["O", 0.3003, 0.0291, 0.532], ["O", 0.1583, 0.6038, 0.8034], ["Y", 0.0093, 0.9723, 0.8936], ["Al", 0.3099, 0.1578, 0.1917], ["Y", 0.6552, 0.5098, 0.8981], ["O", 0.1696, 0.6058, 0.159], ["O", 0.5477, 0.9834, 0.6171], ["Y", 0.7604, 0.1708, 0.95], ["Y", 0.5252, 0.325, 0.0926], ["O", 0.933, 0.1061, 0.009], ["O", 0.3906, 0.2855, 0.226], ["O", 0.5204, 0.2571, 0.6523], ["O", 0.6843, 0.1999, 0.14], ["Y", 0.2759, 0.3838, 0.6315], ["O", 0.4228, 0.8058, 0.0445], ["Y", 0.3263, 0.9251, 0.3673], ["Al", 0.9092, 0.8588, 0.6414], ["O", 0.0965, 0.1017, 0.7767], ["O", 0.6184, 0.4234, 0.2316], ["O", 0.1735, 0.5098, 0.5341], ["Y", 0.3519, 0.5474, 0.8621], ["O", 0.8971, 0.7172, 0.2505], ["Y", 0.4894, 0.1999, 0.8277], ["O", 0.1626, 0.9404, 0.0147], ["Y", 0.1147, 0.6776, 0.6208], ["O", 0.1109, 0.2655, 0.5153], ["O", 0.7211, 0.4753, 0.7241], ["Y", 0.0033, 0.4287, 0.4445], ["O", 0.4696, 0.7856, 0.3692], ["O", 0.6225, 0.7005, 0.1654], ["O", 0.1118, 0.3551, 0.7524], ["O", 0.4796, 0.1363, 0.0212], ["Y", 0.348, 0.9709, 0.9886], ["O", 0.9379, 0.5102, 0.8498], ["O", 0.753, 0.6618, 0.9475], ["O", 0.8522, 0.1512, 0.5535], ["Y", 0.2015, 0.2358, 0.8885], ["Y", 0.4295, 0.6898, 0.1984], ["O", 0.6807, 0.1143, 0.7804], ["Y", 0.0439, 0.1151, 0.1701], ["O", 0.3791, 0.5371, 0.6685], ["Al", 0.0884, 0.4753, 0.8495], ["O", 0.5216, 0.6269, 0.8699], ["O", 0.5574, 0.749, 0.6067], ["Al", 0.71, 0.9707, 0.7248], ["O", 0.5083, 0.0228, 0.3702], ["O", 0.6283, 0.258, 0.4383], ["Y", 0.8252, 0.8661, 0.1543], ["O", 0.3509, 0.3454, 0.8281], ["O", 0.2059, 0.1378, 0.3074], ["O", 0.3684, 0.0159, 0.1834], ["O", 0.8537, 0.2769, 0.799], ["O", 0.6811, 0.9467, 0.053], ["O", 0.3724, 0.5528, 0.3399], ["Y", 0.4196, 0.6491, 0.516], ["O", 0.0124, 0.6288, 0.446], ["O", 0.2445, 0.7904, 0.2643], ["O", 0.882, 0.7029, 0.6669], ["O", 0.3643, 0.8544, 0.7652], ["O", 0.923, 0.1809, 0.2984], ["Y", 0.6221, 0.8823, 0.451], ["Y", 0.5767, 0.0419, 0.1823], ["Y", 0.5998, 0.7819, 0.9744], ["Y", 0.9063, 0.7052, 0.8605], ["O", 0.062, 0.8559, 0.7135], ["Al", 0.9139, 0.7379, 0.4038], ["Y", 0.7596, 0.2848, 0.2973], ["O", 0.6249, 0.3219, 0.9263], ["Al", 0.2078, 0.2659, 0.3955], ["O", 0.2108, 0.2006, 0.0798], ["Y", 0.7057, 0.6271, 0.5973], ["O", 0.1536, 0.3896, 0.313], ["O", 0.6172, 0.874, 0.8062], ["Al", 0.5032, 0.8596, 0.7047], ["Y", 0.4636, 0.1336, 0.5177], ["O", 0.7618, 0.7166, 0.437], ["Y", 0.1035, 0.7946, 0.1352], ["O", 0.9004, 0.3938, 0.6032], ["O", 0.9926, 0.9436, 0.2306], ["O", 0.2511, 0.749, 0.5094], ["O", 0.5951, 0.5411, 0.4617], ["O", 0.7387, 0.9614, 0.3078], ["O", 0.8534, 0.9196, 0.7857], ["Y", 0.1901, 0.6184, 0.3539], ["O", 0.4085, 0.4882, 0.0562], ["O", 0.9552, 0.8154, 0.0059], ["O", 0.3453, 0.2932, 0.4683], ["Y", 0.9972, 0.2181, 0.6601], ["Y", 0.4925, 0.3974, 0.3782], ["Al", 0.8651, 0.4219, 0.7489], ["O", 0.1543, 0.4162, 0.9716], ["Y", 0.7098, 0.2613, 0.6256], ["O", 0.7713, 0.9246, 0.5843], ["O", 0.8474, 0.4476, 0.3332], ["Y", 0.2388, 0.4297, 0.1384]]}, "structure_after_r2scan": {"lattice_angstrom": [[11.375, 0.378, 0.144], [0.378, 11.385, -0.164], [0.144, -0.164, 11.291]], "sites_fractional": [["O", 0.9375, 0.8562, 0.4919], ["Y", 0.703, 0.5932, 0.2989], ["Y", 0.2145, 0.9274, 0.65], ["Y", 0.91, 0.0241, 0.3899], ["O", 0.3491, 0.1077, 0.8297], ["O", 0.2852, 0.0258, 0.5137], ["O", 0.1125, 0.6044, 0.8146], ["Y", 0.0203, 0.9723, 0.8835], ["Al", 0.3478, 0.1611, 0.1574], ["Y", 0.7001, 0.5125, 0.9071], ["O", 0.1894, 0.6096, 0.1567], ["O", 0.518, 0.9828, 0.6205], ["Y", 0.7787, 0.1895, 0.9457], ["Y", 0.5325, 0.3437, 0.1032], ["O", 0.9525, 0.117, 0.0], ["O", 0.3942, 0.2944, 0.2327], ["O", 0.5181, 0.2593, 0.6552], ["O", 0.6981, 0.2031, 0.1357], ["Y", 0.2788, 0.4005, 0.6432], ["O", 0.3705, 0.7633, 0.0172], ["Y", 0.3414, 0.9434, 0.3397], ["Al", 0.8876, 0.8549, 0.6495], ["O", 0.1103, 0.0851, 0.755], ["O", 0.6176, 0.4248, 0.2483], ["O", 0.1638, 0.5053, 0.5325], ["Y", 0.3725, 0.5803, 0.8725], ["O", 0.8617, 0.717, 0.2552], ["Y", 0.4889, 0.2253, 0.8402], ["O", 0.1766, 0.9675, 0.0034], ["Y", 0.088, 0.6627, 0.6216], ["O", 0.1109, 0.256, 0.4826], ["O", 0.7187, 0.4597, 0.7191], ["Y", 0.0056, 0.4244, 0.427], ["O", 0.476, 0.7957, 0.3844], ["O", 0.5921, 0.6658, 0.1547], ["O", 0.1061, 0.3527, 0.7441], ["O", 0.4715, 0.1703, 0.0405], ["Y", 0.3614, 0.9626, 0.9547], ["O", 0.9113, 0.4981, 0.8482], ["O", 0.7698, 0.6808, 0.9682], ["O", 0.866, 0.1273, 0.5527], ["Y", 0.1959, 0.2281, 0.8789], ["Y", 0.4056, 0.6588, 0.1862], ["O", 0.6753, 0.1172, 0.8019], ["Y", 0.0715, 0.1132, 0.1565], ["O", 0.3646, 0.5589, 0.6783], ["Al", 0.0683, 0.4658, 0.854], ["O", 0.5525, 0.6209, 0.8678], ["O", 0.5485, 0.7508, 0.6263], ["Al", 0.7003, 0.965, 0.7725], ["O", 0.5119, 0.037, 0.3741], ["O", 0.6463, 0.261, 0.4407], ["Y", 0.8507, 0.861, 0.1446], ["O", 0.3359, 0.3643, 0.8381], ["O", 0.241, 0.1345, 0.2845], ["O", 0.4008, 0.0025, 0.1553], ["O", 0.8613, 0.2649, 0.7818], ["O", 0.6808, 0.9232, 0.0734], ["O", 0.371, 0.5588, 0.3553], ["Y", 0.4151, 0.6673, 0.5192], ["O", 0.0038, 0.6277, 0.4363], ["O", 0.2538, 0.7915, 0.271], ["O", 0.8763, 0.6967, 0.6735], ["O", 0.3471, 0.8584, 0.7692], ["O", 0.9398, 0.1841, 0.2867], ["Y", 0.6225, 0.8888, 0.4647], ["Y", 0.5978, 0.0509, 0.1932], ["Y", 0.5978, 0.7711, 0.9953], ["Y", 0.9238, 0.7052, 0.865], ["O", 0.0409, 0.8499, 0.711], ["Al", 0.8924, 0.7339, 0.4063], ["Y", 0.7702, 0.2898, 0.2948], ["O", 0.638, 0.3398, 0.9369], ["Al", 0.2263, 0.2671, 0.3762], ["O", 0.2259, 0.2094, 0.0696], ["Y", 0.6938, 0.6215, 0.6119], ["O", 0.1617, 0.394, 0.3006], ["O", 0.5763, 0.898, 0.84], ["Al", 0.4908, 0.8697, 0.7153], ["Y", 0.4418, 0.1311, 0.5327], ["O", 0.746, 0.7143, 0.4537], ["Y", 0.1568, 0.8022, 0.1077], ["O", 0.9041, 0.3808, 0.5846], ["O", 0.0167, 0.9405, 0.221], ["O", 0.2274, 0.7546, 0.5322], ["O", 0.5862, 0.5443, 0.4757], ["O", 0.7523, 0.9671, 0.3109], ["O", 0.8429, 0.9106, 0.8203], ["Y", 0.1855, 0.6247, 0.3547], ["O", 0.4019, 0.4948, 0.0579], ["O", 0.9932, 0.8137, 0.0027], ["O", 0.3434, 0.299, 0.475], ["Y", 0.0136, 0.2076, 0.6347], ["Y", 0.4959, 0.3952, 0.3964], ["Al", 0.8669, 0.4083, 0.7313], ["O", 0.1099, 0.3988, 0.9807], ["Y", 0.7126, 0.2444, 0.6238], ["O", 0.7414, 0.9147, 0.6266], ["O", 0.8451, 0.4552, 0.324], ["Y", 0.2306, 0.4196, 0.1213]]}, "run_times": ["r²SCAN and HSE06 on the channel's crystal in our DFT code (8 atoms): 26 s on 16 vCPUs (Intel Xeon).", "melt, quench and vibrations of the glass with PET-MAD, 6 runs (100 atoms): 1,628 to 1,835 s each on 4 vCPUs (AMD EPYC, Intel Xeon).", "r²SCAN relaxation of the glass in our DFT code, 6 runs (100 atoms): 88 to 340 s each on 16 vCPUs (AMD EPYC, Intel Xeon).", "levels of the glass in our DFT code, once with HSE06 and twice with dielectric-dependent PBE0, 6 runs (100 atoms): 212 to 380 s each on 16 vCPUs (AMD EPYC, Intel Xeon).", "melt and quench of the insulator on the channel with PET-MAD, 10 runs (219 atoms): 498 to 783 s each on 16 vCPUs (Intel Xeon).", "r²SCAN relaxation of the stack in our DFT code, 10 runs (219 atoms): 92 to 165 s each on 16 vCPUs (AMD EPYC, Intel Xeon)."]}